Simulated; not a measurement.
{"defect": "a dangling bond on C, backed by three Si", "passivant": "H", "place": "0.9 Å into the 4H-SiC from interface 2, the C face, (000-1), of 4H-SiC under SiO₂", "stack": "SiO₂ on the polar faces of 4H-SiC (model 3)", "series": ["H on the dangling bonds in a stack of SiO₂ on the polar faces of 4H-SiC (model 3)"], "model": "The clean cell has 280 atoms and is 11.1 × 11.1 Å in the plane. It repeats 15 Å of 4H-SiC and 12 Å of amorphous SiO₂, with no vacuum. In the plane the 4H-SiC has r²SCAN's lattice constant (a = 3.078 Å). The film is one small, fully bonded network of about 2.2 g/cm³, which stands in for the glass. Interface 1 has 11 Si–O bonds to the film, with one C adatom on a hollow between three Si (the H3 site). Interface 2 has six C–Si and three C–O bonds to the film. The cell is one of 48 networks that were annealed by switching bonds under a model of springs, with eight H atoms on chosen sorts of site. The learned potential PET-MAD relaxed the lowest, and r²SCAN chose among eight for a low energy, a clean gap, a small field in the channel and a usual density. The cell was aged until 47 anneals and pushes with PET-MAD proposed nothing that r²SCAN put 0.01 eV lower. r²SCAN then relaxed its atoms and its period. A real interface has many local structures, and this is only one.", "method": "Plane-wave PAW DFT in our DFT code, with waves that fade out about a cutoff of 510 eV and end at 561, the one k-point (¼, ¼, ¼) and 0.01 eV of Gaussian smearing. The meta-GGA r²SCAN and the screened hybrid HSE06 each relaxed all the atoms, at a fixed lattice. The learned potential PET-MAD, which knows no charge, relaxed 10 starts of the bare defect and 12 with the passivant, and proposed their forms. Rough neutral single points, and then the relaxed states' orbitals, suggested which charges could be stable with the Fermi level between about -1.6 and 4.7 eV on HSE06's scale below. No charge past ±4 was tried, nor past ±2 in a cell that differs from the clean one only by an O atom or an added H. r²SCAN relaxed the likeliest forms, and any that were built by rule, with the charge +1, 0 or −1 when bare and +2 or 0 with the passivant. In each charge that the passivated one held, it also relaxed any new form among the lowest two that another learned potential found from those forms and 32 or more distortions. HSE06 relaxed the lowest of them, and further starts. Each charge's lowest state was then solved again with a free spin and a search for lower electronic states. A charge counts only if it stays at the defect, and its periodic images are removed by this study's own solution of Komsa and Pasquarello's model for layered dielectrics. The single points are only of the charges that HSE06 holds. So small a cell can't show a shallow level. A layer's band edges are calculated apart, in the same functional on a k-mesh, and lined up by the potential at its inner atoms. They are the bulk material's, and lack a thin layer's confinement, though a monolayer's are those of the lone sheet. A crystal's have r²SCAN's shift from spin–orbit coupling, which nothing else has, and a glass's lie in the tails of its bands. No energy has vibrations or temperature.", "known_errors": "Against 10 measured activation energies of H₂'s reaction with dangling bonds and of the H's loss, with zero-point terms, HSE06 was 0.35 eV off on average (16% of their size). That missed our marks, but beat predicting no change between like cases. The others' mean misses were: HISS 0.36 eV (17%), r²SCAN 0.39 eV (18%). At the Si and Ge of a channel, its barriers counted from H₂ in the gas were on average 0.33 eV too low (21%), and its energies to free an H atom 0.48 eV too high (18%). Some of the measured barriers count from H₂ dissolved in the oxide, which could move that first error by 0.1 eV (6%) either way. Those are all in Si, SiGe, SiC or SiO₂, and no other material's, passivant's or step's energy was checked. r²SCAN's anharmonic X–H stretches were on average 2.6% from 12 measured ones, some of them on free surfaces. That failed our check, as it did no better between like cases than predicting no change. Against 10 measured levels of dangling bonds at Si and SiC under SiO₂, HSE06 was 0.58 eV off on average (28% of the gap). That failed our check, as it did no better between like cases than predicting no change. On Si its +1/0 levels were on average 0.31 eV too low (28%), and its 0/−1 levels 0.13 eV too high (12%). On SiC those of a C adatom over a second-layer C, which may not be the measured centre, were 2.01 eV too high (62%). On the hollow site, which was tried afterwards, its +1/0 level was 0.43 eV too low (13%), and its 0/−1 level 0.92 eV too high (28%). Against 46 measured levels of main-group defects in bulk crystals, placed in the middle of such stacks' channels, HSE06 gave a value for 43, and was 0.13 eV off on average (7% of the gap). That missed our marks, but beat predicting no change between like cases. Against 24 measured levels of transition metals placed likewise, HSE06 was 0.18 eV off on average (13% of the gap). That passed our check. Against 9 measured levels in insulators, which are less surely assigned, HSE06 gave a value for 7, and was 0.54 eV off on average (8% of the insulator's calculated gap), mostly too low. That missed our marks, but beat predicting no change between like cases. Against 36 measured valence offsets at insulators, HSE06 was 0.73 eV off on average (36% of their size), mostly too low. That missed our marks, but beat predicting no change between like cases. HSE06's isotropic hyperfine couplings were a median of 22% from 9 measured ones. That missed our marks, but beat predicting no change between like cases. This stack's HSE06 barrier for holes from 4H-SiC into amorphous SiO₂, at its (0001) face, is 0.30 eV (11%) under the median of 4 laboratories' measurements, which span 1.1 eV. This stack's HSE06 barrier for electrons from the valence edge of 4H-SiC into amorphous SiO₂, at its (0001) face, is 1.05 eV (18%) under one laboratory's measurement. A 4×4 k-mesh moved r²SCAN's formation energies of seven defects by up to 0.03 eV (about 1%) in a stack on Si that is 12 Å wide, and a Si vacancy's by 0.18 eV (about 5%) in one of 11 Å. The search for forms had one round unless the method says two, and it can miss a lower one, above all in a glass. After one round, a harder search put some charge over 0.1 eV lower in r²SCAN in 18 of 70 random defects, by 0.55 eV on average (19% of those formation energies) and up to 1.3. After two, a third round did so in 8 of 50 others, by 0.47 eV on average (23% of those formation energies) and up to 1.0. A state with fewer than two unpaired electrons had our DFT code's light search for lower electronic states, and its standard one lowered none of 180 such states. In 139 defects, VASP's r²SCAN levels on the same structures differed by 0.02 eV on average (0.8% of the first layer's HSE06 gap). In 73 cases drawn at random, a wider search from another seed found a passivated form over 0.1 eV lower in r²SCAN for 21, by up to 3.44 eV (74% of its binding energy). In 69 cases, VASP's r²SCAN binding energy on the same structures differed by 0.03 eV on average (0.5%).", "notes": ["The passivated site is the clean stack's own, which was built round this H.", "In each charge the search preferred forms in which the passivant stays as a cap on that atom. One with other bonds can be lower.", "The lone interstitial: In HSE06's charge +1 it brings the new bonds Si110–H281 and C125–H281. In HSE06's charge −1 it brings the new bonds Si79–H281, Si80–H281, Si83–H281 and Si112–H281.", "Bare: At a level outside the gap of 4H-SiC, one of the two charges would in time give its carrier to those bands. It stays at the defect here, since this thin cell's gap is wider or its own atoms hold it.", "With the passivant: Other charges were tried only in r²SCAN, which gave none that HSE06 took up. This cell can't show a shallow level.", "The interstitial H that some binding energies count from isn't at the named place in every charge. In HSE06 its charge −1 lies 7.0 Å into the 4H-SiC."], "conventions": "Edges, levels and orbitals count from each functional's own valence edge of 4H-SiC, where that layer comes nearest to the bare defect, though a lone interstitial inside that layer counts from the edge at its own place. A built-in field makes that edge vary with depth, which moves any energy that changes the charge. A binding energy is what it takes to remove the passivant, and a reaction energy is negative where passivation gives energy off. An energy at an edge or at mid-gap has the Fermi level there in 4H-SiC, and each defect in its lowest held charge. Atoms keep their numbers in the clean stack, added ones follow those, and z runs across the layers. Each near atom is at its periodic image nearest the defect, so a bond may cross the cell's edge. An IAO charge is an atom's charge in our DFT code's intrinsic atomic orbitals.", "band_edges_eV": {"HSE06": {"4H-SiC": {"valence": 0.0, "conduction": 3.13}, "amorphous SiO₂": {"valence": -2.65, "conduction": 4.82}}, "HISS": {"4H-SiC": {"valence": 0.0, "conduction": 3.67}, "amorphous SiO₂": {"valence": -3.01, "conduction": 5.53}}, "TASK": {"4H-SiC": {"valence": 0.0, "conduction": 2.96}, "amorphous SiO₂": {"valence": -2.45, "conduction": 6.05}}, "r²SCAN": {"4H-SiC": {"valence": 0.0, "conduction": 2.6}, "amorphous SiO₂": {"valence": -2.22, "conduction": 4.14}}, "G₀W₀ from HSE06, in the bulk crystal, on HSE06's scale, with no like correction to the defect's levels": {"known_error": "G₀W₀'s edges aren't shown to be better than the hybrids'. It has no vertex terms or vibrations, its gap of Si is 1.41 eV, or 26% over the 1.12 measured at room temperature, and a start from r²SCAN made seven crystals' gaps 6 to 15% narrower.", "4H-SiC": {"valence": -0.68, "conduction": 3.01}}}, "binding_energy_eV": {"against a free H atom": {"with both in charge 0": {"HSE06": 4.48, "HISS": 4.49, "r²SCAN": 4.43}, "at the valence edge": {"HSE06": 4.48, "HISS": 4.49, "r²SCAN": 4.43}, "at mid-gap": {"HSE06": 4.48, "HISS": 4.49, "r²SCAN": 4.43}, "at the conduction edge": {"HSE06": 3.14, "HISS": 3.04, "r²SCAN": 3.22}}, "against interstitial H, as found at one place 5.0 Å into the 4H-SiC": {"at the valence edge, where HSE06 gives that the charge +1": {"HSE06": 2.66, "r²SCAN": 2.98}, "at mid-gap, where HSE06 gives that the charge +1": {"HSE06": 4.23, "r²SCAN": 4.28}, "at the conduction edge, where HSE06 gives that the charge −1": {"HSE06": 1.92, "r²SCAN": 2.06}}}, "reaction_energy_at_mid-gap_eV": {"exchanging atoms with H₂ molecules": {"HSE06": -2.21, "HISS": -2.23, "r²SCAN": -2.1}}, "effect on the gap of 4H-SiC": {"bare, it has a deep level in the gap; with the passivant, it is neutral across the gap": ["HSE06", "HISS", "r²SCAN"]}, "lowest_held_charges_as_the_Fermi_level_rises_through_that_gap": {"bare": {"HSE06": ["0", "−1"], "HISS": ["0", "−1"], "TASK": ["0", "−1"], "r²SCAN": ["0", "−1"]}, "passivated": {"HSE06": ["0"], "HISS": ["0"], "r²SCAN": ["0"]}}, "charge_transition_levels_eV": {"bare": {"+1/0": {"HSE06": -0.15, "HISS": -0.11, "TASK": -0.34}, "0/−1": {"HSE06": 1.8, "HISS": 2.22, "TASK": 1.36, "r²SCAN": 1.39}}, "passivated": "No deep level was found."}, "agreement_of_the_functionals": {"spread_of_the_binding_energy_at_mid-gap": "0.06 eV, or 1% of HSE06's binding energy", "all_give_the_reaction_with_the_elements_one_sign": true, "all_give_one_effect_on_the_gap": true}, "bare_at_mid-gap_in_HSE06": [{"charge": "0", "net_spin_moment_mu_B": 1, "atoms": [{"atom": "C3", "bonds_angstrom": {"Si20": 1.834, "Si18": 1.842, "Si17": 1.843}, "bond_angles_degrees": [114.2, 114.6, 116.7], "iao_charge": -0.83, "iao_charge_in_the_clean_stack": -1.0}], "largest_move_of_a_host_atom_angstrom": {"within 5 Å": 0.16, "beyond": 0.01}, "hirshfeld_spins": {"C3": 0.61}, "hyperfine_couplings_MHz": [{"atom": "C3", "isotope": "C-13", "isotropic": 98.1, "principal_values": [34.0, 34.1, 226.2]}, {"atom": "Si20", "isotope": "Si-29", "isotropic": 31.8, "principal_values": [30.4, 31.1, 33.8]}, {"atom": "Si17", "isotope": "Si-29", "isotropic": 30.2, "principal_values": [29.1, 29.4, 32.2]}, {"atom": "Si18", "isotope": "Si-29", "isotropic": 29.9, "principal_values": [29.0, 29.1, 31.6]}], "localised_orbitals": [{"eV": 2.23, "spin": "down", "filling": 0.0, "share_on_the_near_atoms": 0.87, "largest_shares": {"C3": 0.56}}], "included_correction_for_periodic_images_eV": 0.0}], "passivated_in_HSE06": [{"charge": "0", "net_spin_moment_mu_B": 0, "atoms": [{"atom": "C3", "bonds_angstrom": {"H189": 1.099, "Si20": 1.862, "Si18": 1.87, "Si17": 1.872}, "bond_angles_degrees": [107.4, 107.7, 109.0, 110.0, 110.5, 112.2], "iao_charge": -1.0, "iao_charge_in_the_clean_stack": -1.0}, {"atom": "H189", "bonds_angstrom": {"C3": 1.099}, "iao_charge": 0.2, "iao_charge_in_the_clean_stack": 0.2}], "distances_across_the_defect_angstrom": {"C3–H189": 1.1}, "largest_move_of_a_host_atom_angstrom": {"within 5 Å": 0.0, "beyond": 0.01}, "included_correction_for_periodic_images_eV": 0.0, "near_atoms_angstrom": {"C3": [0.03, 0.0, 0.55], "H189": [-0.03, 0.0, -0.55], "Si17": [-0.4, -1.72, 1.14], "Si18": [-1.23, 1.24, 1.17], "Si20": [1.74, 0.52, 1.07], "H188": [-2.9, 0.77, -0.49], "H187": [-2.06, -2.18, -0.56], "C14": [-2.93, 0.75, 0.59], "C13": [-2.09, -2.2, 0.53], "C7": [2.99, -0.72, 0.41], "H185": [-0.79, 2.97, -0.5], "C4": [-0.79, 2.96, 0.6], "C8": [2.15, 2.27, 0.39], "C2": [0.83, -3.03, 0.55], "O220": [1.86, -1.17, -2.38], "Si199": [3.07, -0.55, -1.46], "C35": [1.76, 0.51, 2.98], "C32": [-0.38, -1.72, 3.03], "C33": [-1.22, 1.24, 3.05]}}], "hydrogen's_vibrations_in_r²SCAN": {"charge": "0", "stretches_with_only_that_bond's_atoms_moving_per_cm": [{"bond": "C3–H189", "length_angstrom": 1.1, "with_H": {"harmonic": 2996, "anharmonic_fundamental": 2876}, "with_D": {"harmonic": 2200, "anharmonic_fundamental": 2134}}], "harmonic_modes_of_its_H_with_all_other_atoms_held_per_cm": [888, 926, 2891], "their_zero_point_energy_eV": {"H": 0.292, "D": 0.206}}, "charges_tried_and_not_held_with_the_passivant": {"r²SCAN": {"+2": "a hole lay in the stack's own filled states, wholly or in part"}}, "run_times": ["r²SCAN relaxation in our DFT code, 18 runs (280 to 281 atoms): 40 to 1,062 s each on 16 vCPUs (AMD EPYC, AMD EPYC 9755, Intel Xeon, Intel Xeon 6975P-C).", "search of the defect's forms with the learned potential PET-MAD, 4 runs (279 to 281 atoms): 242 to 467 s each on 16 vCPUs (AMD EPYC, Intel Xeon).", "r²SCAN single point with a search for lower states in our DFT code, 4 runs (280 to 281 atoms): 90 to 265 s each on 16 vCPUs (AMD EPYC, AMD EPYC 9755).", "r²SCAN rough single points on the proposed forms in our DFT code, 10 runs (279 to 281 atoms): 22 to 150 s each on 16 vCPUs (AMD EPYC, AMD EPYC 9R45, Intel Xeon, Intel Xeon 6975P-C).", "r²SCAN relaxation in our DFT code, 6 runs (279 to 280 atoms): 11 to 24 s each on one H100.", "r²SCAN single point with a search for lower states in our DFT code, 4 runs (279 to 280 atoms): 11 to 24 s each on one H100.", "HSE06 relaxation in our DFT code, 6 runs (280 to 281 atoms): 210 to 2,324 s each on 16 vCPUs (AMD EPYC, Intel Xeon).", "HSE06 single point with a search for lower states in our DFT code (280 atoms): 31 s on one H200.", "HSE06 relaxation in our DFT code, 5 runs (279 to 281 atoms): 15 to 24 s each on one H100.", "HSE06 single point with a search for lower states in our DFT code, 7 runs (279 to 281 atoms): 33 to 51 s each on one H100.", "HISS single point with a search for lower states in our DFT code, 4 runs (279 to 280 atoms): 45 to 61 s each on one H100.", "HISS single point with a search for lower states in our DFT code (280 atoms): 70 s on one H200.", "TASK single point with a search for lower states in our DFT code, 3 runs (279 atoms): 12 to 22 s each on one H100.", "TASK single point with a search for lower states in our DFT code (280 atoms): 89 s on 16 vCPUs (AMD EPYC).", "relaxations with a learned potential, and not DFT, 7 runs (280 to 281 atoms): 9 to 18 s each on one shared H100.", "r²SCAN displacements of hydrogen in our DFT code (280 atoms): 298 s on 16 vCPUs (AMD EPYC)."]}